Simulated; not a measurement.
{"formula": "Tc8N", "space_group": "P-3m1", "property": "electric field gradients and quadrupole couplings", "method": {"name": "r²SCAN", "program": "dft", "known_error": "In our tests on 74 crystals, 83 quadrupole couplings of various elements lay typically 10% from the measured ones, and within 25% four times in five, though small ones can be far off."}, "notes": ["The gradients are for atoms at rest. Vzz is the tensor's principal value of largest size. A coupling is the size of eQVzz/h, for the isotope's tabulated quadrupole moment Q (Stone, IAEA, INDC(NDS)-0833, 2021). A site's number counts its element's sites in the structure's order."], "values": {"sites": {"Tc1": {"Vzz_1e21_V_per_m2": -4.26, "asymmetry": 0.0, "isotope": "99Tc", "quadrupole_coupling_size_MHz": 13.3, "highest_NQR_line_MHz": 2.22}, "Tc2": {"Vzz_1e21_V_per_m2": -3.38, "asymmetry": 0.28, "isotope": "99Tc", "quadrupole_coupling_size_MHz": 10.5, "highest_NQR_line_MHz": 1.74}, "N": {"Vzz_1e21_V_per_m2": -0.6, "asymmetry": 0.0, "Vzz_axis": "along c", "isotope": "14N", "quadrupole_coupling_size_MHz": 0.298, "highest_NQR_line_MHz": 0.224}}}, "structure": {"cell": {"a": 5.599, "c": 4.418}, "sites": [["Tc", "2d", "1/3", "2/3", 0.2448], ["Tc", "6i", 0.1759, 0.8241, 0.7454], ["N", "1a", 0, 0, 0]], "relaxed_in": "r²SCAN", "starting_structure": "a guess, made by putting other elements into another crystal's structure, and relaxing or resizing it with learned potentials"}, "ground_state": {"method": "r²SCAN", "program": "dft", "energy_above_hull_meV_per_atom": 12, "magnetic_order": "none"}, "notes_on_the_results": {"notes": ["By Löwdin's projections, N's p orbital along the axis of Vzz holds 1.40 electrons, and the two across it 1.36 each on average. These counts move charge from anions to cations, so they compare only between sites with like neighbours, and to about 0.03 electron. In our tests an imbalance of under 0.2 electron followed the gradient poorly.", "At Tc1 and Tc2, a coarser mesh of k-points may change the gradient by up to a quarter, or by 0.04 × 10²¹ V/m² where it is small."]}, "run_times": {"this_property": ["r²SCAN single point with electric field gradients, 2 runs (9 atoms): 9 s (1,944 k-points) and 19 s (4,275 k-points) on 16 vCPUs (Intel Xeon).", "r²SCAN single point (9 atoms, 825 k-points): 21 s on 4 vCPUs (Intel Xeon).", "Together these used 8.9 vCPU-minutes."]}}